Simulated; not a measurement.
{"formula": "C18H10N4", "space_group": "C2/c", "property": "orbital make-up of the electronic states", "method": {"name": "r²SCAN+rVV10, with Löwdin's projections of the states", "program": "our DFT code", "known_error": "In our tests on 61 crystals, our DFT code and VASP agreed within 0.05 eV on a centre and 1 point on a share nine times in ten, but another choice of orbitals often changes a share by 10 to 60% of itself, and typically moves a centre by 0.1 eV, or by 0.3 for an early metal's d and 0.7 for a metal's p."}, "notes": ["Our DFT code projects the states on free atoms' orbitals, made orthogonal by Löwdin's method, and our own script averages over energy, so counts and shares are approximate.", "A shell's centre is the mean energy of the middle 80% of its filled states, over all its element's atoms, and its marks are the means around their 10% and 90% points. Its count includes its share of the bonds, so a formally empty shell has one too.", "What a shell has below the lowest energy that is counted, as in the 2s bands of N, O and F, is left out, so its count can be short.", "Energies are from the valence-band top, and states are counted down to −12 eV. A shell may have gaps between its marks, so its centre is a mean and needn't be a level. Weight in a distant band can pull a mark far out, and the centre too.", "The shares of the highest filled and the lowest empty state are means over any states that are degenerate with them. Those within 0.3 eV can differ, since a flatter band nearby can outweigh that state.", "The rest of the states lies in shells that aren't named, such as most elements' outer s, or in no orbital, as between the atoms.", "The remaining notes are on the crystal's structure and ground state.", "In a crystal of molecules, the gap in r²SCAN+rVV10 was typically 35 to 45% narrower than by G₀W₀ in our tests."], "values": {"filled_shells": {"C 2p": {"electrons_per_atom": 2.7, "centre_eV": -4.96, "lower_mark_eV": -9.5, "upper_mark_eV": -1.3}, "H 1s": {"electrons_per_atom": 0.7, "centre_eV": -5.79, "lower_mark_eV": -9.4, "upper_mark_eV": -2.8}, "N 2p": {"electrons_per_atom": 3.5, "centre_eV": -3.48, "lower_mark_eV": -4.4, "upper_mark_eV": -2.6}}, "shares_within_0.3_eV_of_the_valence_band_top_percent": {"C 2p": 96, "H 1s": 2, "N 2p": 1, "the rest": 1}, "shares_within_0.3_eV_of_the_conduction_band_bottom_percent": {"C 2p": 89, "H 1s": 4, "N 2p": 2, "the rest": 5}, "shares_of_the_highest_filled_state_percent": {"C 2p": 96, "H 1s": 2, "N 2p": 1, "the rest": 1}, "shares_of_the_lowest_empty_state_percent": {"C 2p": 86, "H 1s": 6, "N 2p": 2, "the rest": 6}}, "structure": {"cell": {"a": 25.661, "b": 6.617, "c": 7.979, "beta": 99.32}, "sites": [["C", "8f", 0.0217, 0.2365, 0.486], ["C", "8f", 0.0241, 0.272, 0.3144], ["C", "8f", 0.0672, 0.2218, 0.6057], ["C", "8f", 0.0742, 0.2968, 0.2685], ["C", "8f", 0.1165, 0.2429, 0.5566], ["C", "8f", 0.1198, 0.2815, 0.3873], ["C", "8f", 0.1595, 0.2183, 0.8598], ["C", "8f", 0.167, 0.206, 0.6827], ["C", "8f", 0.2106, 0.3383, 0.6567], ["H", "8f", 0.0161, 0.2136, 0.9733], ["H", "8f", 0.0642, 0.1905, 0.7371], ["H", "8f", 0.0783, 0.3278, 0.1383], ["H", "8f", 0.1579, 0.2975, 0.3463], ["H", "8f", 0.1803, 0.0503, 0.6637], ["N", "8f", 0.1528, 0.2265, 0.9989], ["N", "8f", 0.2452, 0.4395, 0.633]], "relaxed_in": "r²SCAN+rVV10", "starting_structure": "a measured one from the Crystallography Open Database"}, "ground_state": {"method": "r²SCAN+rVV10", "program": "our DFT code", "energy_above_hull_meV_per_atom": 322, "magnetic_order": "none"}, "notes_on_the_results": {"notes": ["The remaining notes are on the crystal's structure and ground state.", "Its volume ends 8% smaller and its cell's b ends 7% shorter than in the measured structure from which it began. The calculation leaves out thermal and zero-point expansion."]}, "run_times": {"this_property": ["Our DFT code, r²SCAN+rVV10 single point with density of states (64 atoms, 4×4×4 k-mesh, 567-point k-mesh for the density of states): 1.8 min on 16 vCPUs (AMD EPYC)."]}}